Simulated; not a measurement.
{"formula": "ScCu8", "space_group": "I4/mmm", "property": "electric field gradients and quadrupole couplings", "method": {"name": "r²SCAN", "program": "dft", "known_error": "In our tests on 74 crystals, 83 quadrupole couplings of various elements lay typically 10% from the measured ones, and within 25% four times in five, though small ones can be far off."}, "notes": ["The gradients are for atoms at rest. Vzz is the tensor's principal value of largest size. A coupling is the size of eQVzz/h, for the isotope's tabulated quadrupole moment Q (Stone, IAEA, INDC(NDS)-0833, 2021). A site's number counts its element's sites in the structure's order."], "caution": "Some of these results are doubtful; see the notes after them.", "values": {"sites": {"Sc": {"Vzz_1e21_V_per_m2": -2.61, "asymmetry": 0.0, "isotope": "45Sc", "quadrupole_coupling_size_MHz": 13.9, "highest_NQR_line_MHz": 2.97}, "Cu1": {"Vzz_1e21_V_per_m2": 0.98, "asymmetry": 0.39, "Vzz_axis": "along c", "isotope": "63Cu", "quadrupole_coupling_size_MHz": 5.23, "highest_NQR_line_MHz": 2.68}, "Cu2": {"Vzz_1e21_V_per_m2": 3.41, "asymmetry": 0.14, "Vzz_axis": "at right angles to c (along its bonds to Cu and Sc)", "isotope": "63Cu", "quadrupole_coupling_size_MHz": 18.2, "highest_NQR_line_MHz": 9.11}}}, "structure": {"cell": {"a": 7.737, "c": 3.772}, "sites": [["Sc", "2a", 0, 0, 0], ["Cu", "8h", 0.3257, 0.3257, 0], ["Cu", "8i", 0.3405, 0, 0]], "relaxed_in": "r²SCAN", "starting_structure": "a calculated one from the Alexandria database"}, "ground_state": {"method": "r²SCAN", "program": "dft", "energy_above_hull_meV_per_atom": 90, "magnetic_order": "none"}, "notes_on_the_results": {"notes": ["By Löwdin's projections, Cu1's d orbitals hold 9.75 electrons, and dxy + dx²−y² − (dxz + dyz)/2 − dz² is 0.00, with z along the axis of Vzz; Cu2's d orbitals hold 9.78 electrons, and dxy + dx²−y² − (dxz + dyz)/2 − dz² is +0.02, with z along the axis of Vzz. These counts move charge from anions to cations, so they compare only between sites with like neighbours, and to about 0.03 electron. A positive imbalance makes Vzz more positive, but uneven p orbitals, which aren't counted, often outweigh it.", "At Sc, a coarser mesh of k-points may change the gradient by up to a quarter, or by 0.04 × 10²¹ V/m² where it is small."]}, "run_times": {"this_property": ["r²SCAN single point with electric field gradients, 2 runs (9 atoms): 20 s (2,187 k-points) and 32 s (3,993 k-points) on 16 vCPUs (Intel Xeon).", "r²SCAN single point (9 atoms, 1,029 k-points): 48 s on 4 vCPUs (Intel Xeon).", "Together these used 17 vCPU-minutes."]}}